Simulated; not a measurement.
{"formula": "CoTiV4O12", "space_group": "C2", "property": "band gap and magnetic moments under pressure", "method": {"name": "r²SCAN+U (U = 2.3 eV on Co, 1.4 eV on Ti and 1 eV on V), from cells of slightly less and more volume with the shape and atoms relaxed, at 0 K", "program": "dft", "known_error": "In our tests of r²SCAN on nine mostly stiff crystals without moments, the gap's dE/d ln V was on average 1.0 eV from the measured one and its dE/dP 7 meV per GPa, though a soft crystal's error per GPa can be many times that, and those tests say nothing of a magnet's slopes."}, "notes": ["The remaining notes are on the crystal's structure and ground state.", "In our tests on oxides, the gap in r²SCAN with a U missed measured ones by 0.5 eV on average, and was about as often too wide as too narrow.", "r²SCAN+U can choose the wrong magnetic order, or give one to a crystal that really has none."], "caution": "Some of these results are doubtful; see the notes after them.", "values": {"gap_slope_with_pressure_meV_per_GPa": 2.7, "gap_slope_with_log_volume_eV": -0.14, "least_direct_gap_slope_with_log_volume_eV": -0.28, "log_moment_slope_with_log_volume": 0.08, "hydrostatic_bulk_modulus_GPa": 51.6}, "structure": {"cell": {"a": 10.45, "b": 8.943, "c": 5.51, "beta": 109.31}, "sites": [["Co", "2a", 0, -0.0037, 0], ["Ti", "2b", 0, 0.1627, 0.5], ["V", "4c", 0.2137, 0.6853, 0.0438], ["V", "4c", 0.2193, 0.4776, 0.5703], ["O", "4c", 0.1023, 0.019, 0.3913], ["O", "4c", 0.1117, 0.1629, 0.869], ["O", "4c", 0.1284, 0.3209, 0.4683], ["O", "4c", 0.1471, 0.6183, 0.7357], ["O", "4c", 0.16, 0.5848, 0.25], ["O", "4c", 0.177, 0.8722, 0.0672]], "relaxed_in": "r²SCAN+U (U = 2.3 eV on Co, 1.4 eV on Ti and 1 eV on V)", "starting_structure": "a calculated one from the Alexandria database"}, "ground_state": {"method": "r²SCAN+U", "program": "dft", "energy_above_hull_meV_per_atom": 59, "band_gap_eV": 1.18, "magnetic_order": "ferrimagnetic", "kind_of_order_is_decided_in_this_method": false}, "notes_on_the_results": {"notes": ["With 2% less and more volume (steps of 0.02 in ln V), and the shape and atoms relaxed, in the same magnetic order, the pressure changes by +1.07 and −1.00 GPa, which is a bulk modulus of 51.6 GPa. Each 1% of volume changes a by 0.18%, b by 0.34% and c by 0.29%, and the angles too.", "The r²SCAN+U gap changes by +5 meV when squeezed and by −1 meV when stretched, so dE/d ln V is −0.14 eV and dE/dP is 2.7 meV per GPa. The two sides differ, so that slope is rough.", "The least direct gap changes by +8 meV when squeezed and by −3 meV when stretched, so its dE/d ln V is −0.28 eV and its dE/dP is 5.5 meV per GPa. The two sides differ, so that slope is rough.", "The integral of the spin density's size, which is 0.30 μB per atom, changes by −0.14% when squeezed and by +0.20% when stretched, so d ln m/d ln V is 0.08. The net moment doesn't change.", "A slope of under 1 eV in the volume is within the method's error, so even its sign is unsure.", "The remaining notes are on the crystal's structure and ground state.", "The magnetic order is undecided, since the lowest states are too close to rank with confidence."]}, "run_times": {"this_property": ["r²SCAN+U relaxation in a fixed cell, 9 runs (18 atoms, 168 k-points, spin-polarised): from 67 s (4 steps) to 2.1 min (7 steps) on 16 vCPUs (AMD EPYC), summing to 13 min.", "r²SCAN+U single point with band energies, 3 runs (18 atoms, 168 k-points, bands at 61 k-points, spin-polarised): 36 to 57 s each on 16 vCPUs, summing to 2.2 min.", "Together these used 4.1 vCPU-hours."]}}